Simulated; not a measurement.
{"formula": "TlInSe2", "space_group": "I4/mcm", "property": "the gap in a hybrid made for molecules, with unscreened exchange at long range", "method": {"name": "a long-range corrected hybrid, starting from the crystal as relaxed in r²SCAN+rVV10", "program": "dft", "settings": {"hybrid": "LC-wPBE"}, "run_in": "LC-ωPBE", "as_run": ["The DFT code calculated the crystal as relaxed in r²SCAN+rVV10, with no atom moved, in LC-ωPBE, which has no exact exchange at short range and 100% at long range, on PBE."], "in_general": "CAM-B3LYP (Yanai et al., 2004) and LC-ωPBE (Vydrov and Scuseria, 2006) lack a crystal's screening. Spin–orbit coupling and zero-point motion are left out. Allowing for those, in our tests CAM-B3LYP's gaps were 1 to 3 eV too wide in semiconductors and main-group oxides, and LC-ωPBE's 4 to 5, reaching 5 and 7 with partly filled d shells. CAM-B3LYP was within about 1 eV in alkali halides and alkaline-earth fluorides. The DFT code gives the levels and the moments. Our own scripts find the band edges, taking levels between the k-mesh's points from a like hybrid of shorter range.", "caveats": ["Spin–orbit coupling, which is left out, may narrow this gap. In our tests on 202 insulators with thallium, pooled over methods from PBE and r²SCAN to hybrids and G₀W₀, it took 0.15 eV off the gap in the median, and up to 1.0."]}, "notes": ["The DFT code calculated the crystal as relaxed in r²SCAN+rVV10, with no atom moved, in LC-ωPBE, which has no exact exchange at short range and 100% at long range, on PBE."], "values": {"band_gap_by_LC-ωPBE_in_eV": 5.05}, "structure": {"cell": {"a": 8.06, "c": 6.859}, "sites": [["Tl", "4a", 0, 0, 0.25], ["In", "4b", 0, 0.5, 0.25], ["Se", "8h", 0.1736, 0.6736, 0]], "relaxed_in": "r²SCAN+rVV10", "starting_structure": "a measured one from the Crystallography Open Database"}, "notes_on_the_results": {"notes": ["Band gap (LC-ωPBE): 5.05 eV, direct, at the zone-boundary point k = (1, 0, 0). Spin–orbit coupling, which is left out, may narrow this gap. In our tests on 202 insulators with thallium, pooled over methods from PBE and r²SCAN to hybrids and G₀W₀, it took 0.15 eV off the gap in the median, and up to 1.0. r²SCAN+rVV10's own gap is 0.92 eV, and direct. Here k is in the reciprocal axes of the conventional cell."]}, "run_times": {"this_calculation": ["LC-ωPBE single point (8 atoms, 4×4×4 k-mesh): 23 s on 16 vCPUs (AMD EPYC).", "The DFT code, double-range-separated hybrid single point with band energies (8 atoms, 4×4×4 k-mesh, bands at 2 k-points): 31 s on 16 vCPUs (AMD EPYC).", "Together these used 14 vCPU-minutes."]}}